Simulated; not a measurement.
{"series": "on α-cristobalite SiO₂(101) with 4.9 single silanols per nm²: first AlMe₂(OiPr) monomer binds at O–H and loses Me as CH₄; and in this step the radical O takes a hydrogen from the grafted group's L", "what_changes": "which ligand L reacts", "about": "These values are gathered from the members' own records, and the series may have further members that aren't given here. A pair of members is compared in the methods that have both. The methods disagree on it if two put it in opposite orders, each by more than any stated margin, and it's otherwise too close to tell if one is within that margin. Signs are counted likewise. A percentage is null where the mean size is within the margin. Agreement between methods doesn't show that they're right.", "quantities": [{"quantity": "the reaction energy, in eV", "methods_and_checks": ["Plane-wave PAW DFT on slabs in the DFT code, with no zero-point terms. A learned potential proposed the structures, r²SCAN+rVV10 converged them, and any other method is a single point on those. This sort of step hasn't been checked against measurements. Where 17 of our saddles' energies from the gas were set against experiments, mostly for small molecules on silicon and metals, r²SCAN+rVV10 was off by 0.38 eV on average (70% of their mean size), and too low in 16. On the same structures the error was 0.30 eV (55%) in rev-vdW-DF2, 0.28 eV (51%) in RPBE. RPBE has no dispersion term, so can put a state that dispersion binds, as it does a large adsorbed molecule, far too high. The methods' agreement is therefore also counted without it."], "members": [{"member": "Me", "note": "Its own record lists a doubt. Its radical was aimed by rule, with no wider search.", "r²SCAN+rVV10": -0.25, "HSE06-D3(BJ)": -0.07, "rev-vdW-DF2": -0.2, "RPBE": -0.21, "ωB97M-V": -0.02}, {"member": "OiPr", "r²SCAN+rVV10": -0.56, "HSE06-D3(BJ)": -0.39, "rev-vdW-DF2": -0.53, "RPBE": -0.53, "ωB97M-V": -0.27}], "agreement": {"margin": 0.03, "all methods but RPBE": {"on_each_member's_sign": {"agree": 1, "disagree": 0, "too_close_to_tell": 1}, "on_each_pair's_order": {"agree": 1, "disagree": 0}}, "all methods": {"on_each_member's_sign": {"agree": 1, "disagree": 0, "too_close_to_tell": 1}, "on_each_pair's_order": {"agree": 1, "disagree": 0}}, "HSE06-D3(BJ) against r²SCAN+rVV10": {"on_each_member's_sign": {"agree": 2, "disagree": 0}, "on_each_pair's_order": {"agree": 1, "disagree": 0}, "mean_difference": 0.175, "mean_absolute_difference_as_percent_of_the_mean_size": 43.2, "mean_absolute_difference_in_changes_between_members_as_percent_of_their_mean_size": 3.2}, "rev-vdW-DF2 against r²SCAN+rVV10": {"on_each_member's_sign": {"agree": 2, "disagree": 0}, "on_each_pair's_order": {"agree": 1, "disagree": 0}, "mean_difference": 0.04, "mean_absolute_difference_as_percent_of_the_mean_size": 9.9, "mean_absolute_difference_in_changes_between_members_as_percent_of_their_mean_size": 6.5}, "ωB97M-V against r²SCAN+rVV10": {"on_each_member's_sign": {"agree": 1, "disagree": 0, "too_close_to_tell": 1}, "on_each_pair's_order": {"agree": 1, "disagree": 0}, "mean_difference": 0.26, "mean_absolute_difference_as_percent_of_the_mean_size": 64.2, "mean_absolute_difference_in_changes_between_members_as_percent_of_their_mean_size": 19.4}, "RPBE against r²SCAN+rVV10": {"on_each_member's_sign": {"agree": 2, "disagree": 0}, "on_each_pair's_order": {"agree": 1, "disagree": 0}, "mean_difference": 0.035, "mean_absolute_difference_as_percent_of_the_mean_size": 8.6, "mean_absolute_difference_in_changes_between_members_as_percent_of_their_mean_size": 3.2}}}]}